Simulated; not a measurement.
{"formula": "NiCrTe4", "space_group": "P2/m", "property": "electric field gradients and quadrupole couplings", "method": {"name": "r²SCAN+rVV10", "program": "our DFT code", "known_error": "In our tests on 74 crystals, none a known magnet or with a U, 83 quadrupole couplings lay typically 10% from the measured ones, but small ones can be far off, and in four salts with nearly degenerate d orbitals Fe's Mössbauer splittings were mostly 1.6 to 3 times too large."}, "notes": ["The gradients are for atoms at rest. Vzz is the tensor's principal value of largest size. A coupling is the size of eQVzz/h, for the isotope's tabulated quadrupole moment Q (Stone, IAEA, INDC(NDS)-0833, 2021). A site's number counts its element's sites in the structure's order.", "Spin–orbit coupling is left out, which can move the gradients at and beside Te. In our tests it moved some heavy elements' by next to nothing, and Bi's in Bi₂Se₃ by over half.", "The gradient at Ni is less sure than the known error says. In our repeats of gradients over 0.3 × 10²¹ V/m² that passed our other checks, our DFT code's and VASP's sizes differed by over a quarter at 17 of 48 sites of Ni and 12 of 44 of Ir, against 4% of all others.", "The gradients are those of the magnetic state, whose order, uneven filling of the orbitals or slight distortion can give a site a gradient or an asymmetry that the structure's symmetry forbids. Where it makes a site's atoms differ, the largest is given. An NQR line leaves out the hyperfine field of that order, which would split it.", "The remaining notes are on the crystal's structure and ground state.", "r²SCAN+rVV10 can give a metal moments that are too large, or that the real one lacks, and can choose the wrong order."], "caution": "Some of these results are doubtful; see the notes after them.", "structure": {"cell": {"a": 5.65, "b": 3.903, "c": 6.679, "beta": 90.47}, "sites": [["Ni", "1a", 0, 0, 0], ["Cr", "1f", 0, 0.5, 0.5], ["Te", "2m", 0.2632, 0, 0.3333], ["Te", "2n", 0.2315, 0.5, 0.8508]], "relaxed_in": "r²SCAN+rVV10", "starting_structure": "a calculated one from the Alexandria database"}, "values": {"sites": {"Ni": {"Vzz_1e21_V_per_m2": 1.64, "asymmetry": 0.11, "isotope": "61Ni", "quadrupole_coupling_size_MHz": 6.44, "highest_NQR_line_MHz": 3.22}, "Cr": {"Vzz_1e21_V_per_m2": 0.92, "asymmetry": 0.31, "Vzz_axis": "at 67° to its shortest bond (to Te)", "isotope": "53Cr", "quadrupole_coupling_size_MHz": 3.33, "highest_NQR_line_MHz": 1.69}, "Te1": {"Vzz_1e21_V_per_m2": 32.7, "asymmetry": 0.07}, "Te2": {"Vzz_1e21_V_per_m2": -25.3, "asymmetry": 0.81}}}, "ground_state": {"method": "r²SCAN+rVV10", "program": "our DFT code", "energy_above_hull_meV_per_atom": 23, "magnetic_order": "antiferromagnetic"}, "notes_on_the_results": {"notes": ["At Cr, a coarser mesh of k-points changes the gradient by 11%.", "By Löwdin's projections, Cr's d orbitals hold 4.94 electrons, and dxy + dx²−y² − (dxz + dyz)/2 − dz² is +0.02, with z along the axis of Vzz. These counts move charge from anions to cations, so they compare only between sites with like neighbours, and to about 0.03 electron. A positive imbalance makes Vzz more positive, but uneven p orbitals, which aren't counted, often outweigh it.", "At Ni, Te1 and Te2, a coarser mesh of k-points may change the gradient by up to a quarter, or by 0.04 × 10²¹ V/m² where it is small.", "Where the asymmetry is near 1, Vzz's sign and axis say little."]}, "run_times": {"this_property": ["Our DFT code, r²SCAN+rVV10 single point with electric field gradients, 2 runs (12 atoms, spin-polarised): 40 s (294 k-points) and 67 s (648 k-points) on 16 vCPUs (AMD EPYC).", "Our DFT code, r²SCAN+rVV10 single point (12 atoms, 294 k-points, spin-polarised): 43 s on 16 vCPUs (AMD EPYC).", "Together these used 40 vCPU-minutes."]}}